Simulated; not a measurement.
{"formula": "PdAs2O6", "space_group": "P-31m", "property": "Raman spectrum", "method": {"name": "harmonic modes at Γ, from force constants by displacements in r²SCAN, and Raman tensors by perturbation theory in PBEsol, with Placzek's formula for a powder's areas at 532 nm and 300 K, off resonance", "program": "The DFT code, with our own scripts for the modes, their symmetries and their areas", "known_error": "In our tests on 11 magnets with a gap, ten of them with a U, half of 62 measured Raman lines were met within 1.2%, and nine in ten within 3.8%."}, "notes": ["Strongest means of largest area. Widths aren't calculated, and a narrow line may stand taller.", "At third order the DFT code takes a magnet only in a GGA without a U, whose gap is usually far too narrow, and the response may then be several times too large. So the lines' areas, the permittivity and any longitudinal frequency are unsettled, and nothing that rests on them counts as a value.", "Only a few kinds of bond are examined in naming a mode's motion, so it may also stretch others.", "Scattering by magnons is left out.", "The remaining notes are on the crystal's structure and ground state.", "r²SCAN can choose the wrong magnetic order, or give one to a crystal that really has none."], "caution": "Some of these results are doubtful; see the notes after them.", "values": {"lines_allowed_by_symmetry": 6, "strongest_line_cm-1": null, "strongest_line_percent_of_area": null, "strongest_line_efficiency_1e-9_per_cm_per_sr": null, "total_efficiency_1e-9_per_cm_per_sr": null, "lines": [{"frequency_cm-1": 295, "symmetry": "Eg", "area_percent_of_strongest": null, "kinetic_energy_and_motion": "O 96%"}, {"frequency_cm-1": 406, "symmetry": "Eg", "area_percent_of_strongest": null, "kinetic_energy_and_motion": "As 91%"}, {"frequency_cm-1": 410, "symmetry": "A1g", "area_percent_of_strongest": null, "kinetic_energy_and_motion": "O 100%"}, {"frequency_cm-1": 537, "symmetry": "Eg", "area_percent_of_strongest": null, "kinetic_energy_and_motion": "O 98%; stretches As–O"}, {"frequency_cm-1": 726, "symmetry": "A1g", "area_percent_of_strongest": null, "kinetic_energy_and_motion": "O 100%; stretches As–O"}, {"frequency_cm-1": 749, "symmetry": "Eg", "area_percent_of_strongest": null, "kinetic_energy_and_motion": "O 97%; stretches As–O"}], "optical_modes_by_where_symmetry_allows_them": {"Raman": "2A1g + 4Eg", "infrared": "3A2u + 4Eu", "neither Raman nor infrared": "A1u + 2A2g"}, "mean_electronic_permittivity_in_PBEsol": null}, "structure": {"cell": {"a": 4.842, "c": 4.688}, "sites": [["Pd", "1a", 0, 0, 0], ["As", "2d", "1/3", "2/3", 0.5], ["O", "6k", 0.3719, 0, 0.2838]], "relaxed_in": "r²SCAN", "starting_structure": "a calculated one from the Materials Project"}, "ground_state": {"method": "r²SCAN", "program": "dft", "energy_above_hull_meV_per_atom": 0, "magnetic_order": "antiferromagnetic"}, "notes_on_the_results": {"notes": ["By the unsettled areas, the line of largest area, at 295 cm⁻¹ and of symmetry Eg, has an efficiency of 72588 × 10⁻⁹ per cm and steradian, and 58% of the area of all the lines. Together, they have 125764 × 10⁻⁹ per cm and steradian.", "With a least direct gap of only 0.90 eV in PBEsol, the Raman strengths are rough, and in our test a gap of 1.2 eV gave ZnO the wrong strongest line. They grow fast as a gap narrows, so any error in the gap shows in them, and a laser of 2.33 eV that is near the real gap, or above it, gives other strengths, by resonance.", "A separate calculation of its harmonic spectrum, by frozen waves, found no imaginary mode at its own wavevectors.", "The remaining notes are on the crystal's structure and ground state.", "Without a U, the gap in r²SCAN of a compound with moments on an open d shell can be several times too narrow."]}, "run_times": {"this_property": ["r²SCAN finite-difference Γ-point phonons with their ground state (18 atoms, 108 k-points, spin-polarised): 88 s on 16 vCPUs (AMD EPYC).", "PBEsol single point, 3 runs (18 atoms, spin-polarised): from 9 s (75 k-points) to 18 s (256 k-points) on 4 vCPUs (AMD EPYC), summing to 36 s.", "PBEsol DFPT Raman tensors and χ⁽²⁾ with their ground state (18 atoms, 75 k-points, 144-point k-mesh for the field's response in a reduced basis, spin-polarised): 26 min on 16 vCPUs (AMD EPYC).", "PBEsol single point with band energies, 2 runs (18 atoms, 256 k-points, spin-polarised): 12 s (bands at 99 k-points) and 14 s (bands at 52 k-points) on 16 vCPUs (AMD EPYC).", "PBEsol single point with band energies (18 atoms, 256 k-points, bands at 12 k-points, spin-polarised): 17 s on 4 vCPUs (AMD EPYC).", "Together these used 7.6 vCPU-hours."]}}